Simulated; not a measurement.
{"formula": "La2MgIn", "space_group": "Pmmm", "property": "optical response and colour of a metal", "method": {"name": "r²SCAN", "program": "dft", "known_error": "In our tests on 21 metals, its reflectance near 633 nm missed the measured one by 4 percentage points in the median, but by 19 to 28 in copper, TiN and AuAl₂, and in an earlier test by 38 in VN."}, "notes": ["The spectrum is that of independent particles, without local fields or spin–orbit coupling. The free electrons' damping isn't calculated, but taken as 0.1 eV. The transitions between bands are smeared by 0.1 eV, and their lifetimes, which would smooth peaks and dips, are left out.", "A reflectance is a flat surface's at normal incidence, and the colour is that of its mirror reflection in daylight. They and ε are means over polarisations. The film is free-standing and has that mean ε, and the sunlight is AM1.5G. The sphere is far smaller than the wavelength, and a value for a range is a mean over photon energy. The dip is the lowest clear local minimum from 390 to 750 nm, and its place is only rough.", "r²SCAN misplaces the f levels of La, so the transitions from or to them are unreliable.", "The lowest plasmon is taken as the first energy at which ε₁ rises through zero with an ε₂ under 2, or under 5 if that zero is sharp. The strongest peak of energy loss can lie far higher. Over 8 eV ε₁ often grazes zero, so the plasmon can be many eV wide, and another zero could have counted. Its energy hasn't been tested against measurement."], "values": {"unscreened_plasma_energy_of_free_electrons_eV": 2.96, "least_unscreened_plasma_energy_over_polarisations_eV": 2.69, "polarisation_of_plasmon_and_onset": "along a", "lowest_plasmon_eV": 11.03, "interband_onset_eV": null, "reflectance_percent": {"450 nm": 55, "550 nm": 61, "633 nm": 61, "650 nm": 60}, "permittivity_at_633_nm": {"ε1": -5.2, "ε2": 24}, "dip_in_reflectance": {"wavelength_nm": 740, "reflectance_percent": 55}, "interband_ε2": {"0.5 eV": 72, "0.75 eV": 45, "1 eV": 34, "1.25 eV": 31, "1.5 eV": 22, "2 eV": 23, "3 eV": 9.4, "5 eV": 5.8}, "plasmonic_quality_−ε1/ε2_at_633_nm": 0.22, "colour_CIELAB": {"L*": 82, "a*": -1, "b*": 5, "C*": 5}, "sunlight_absorbed_by_an_opaque_piece_percent": 40, "daylight_through_a_10_nm_film_percent": 25, "width_of_hyperbolic_range_eV": 0.0, "absorption_of_a_small_sphere_in_water_um2_per_um3": {"400 to 700 nm": 20, "700 to 1350 nm": 5.4}, "mean_interband_ε2_from_800_to_2500_nm": 39}, "structure": {"cell": {"a": 3.693, "b": 4.615, "c": 7.247}, "sites": [["La", "2q", 0, 0, 0.2638], ["Mg", "1f", 0.5, 0.5, 0], ["In", "1h", 0.5, 0.5, 0.5]], "relaxed_in": "r²SCAN", "starting_structure": "a calculated one from the Alexandria database"}, "ground_state": {"method": "r²SCAN", "program": "dft", "energy_above_hull_meV_per_atom": 38, "magnetic_order": "none"}, "notes_on_the_results": {"notes": ["The free electrons' plasma energy is 2.96 eV (3.3 along a, 2.9 along b and 2.7 along c). The plasmon is given for light polarised along a, where the crystal conducts best. That polarisation's ε₁ first rises through zero at 1.63 eV, but with an ε₂ of 21 that is too damped to count as a plasmon. The lowest zero that is sharp, or has little loss, is the plasmon at 11.03 eV.", "For light polarised along a, the ε₂ of the transitions between bands is already over 1 at 0.3 eV, the lowest energy that is looked at, so no onset is given. A clear window, in which it stays under 1 just above the plasmon, is looked for only where the plasmon lies under 5 eV.", "At 633 nm, depending on the polarisation, it reflects 60% along a, 60% along b and 63% along c, a contrast of 3 points.", "The absorption of a small sphere of it in water has no strong, clear peak between 0.5 and 5 eV, but rises to 84 μm² per μm³ by 5 eV. The sphere's plasmon needs ε₁ near −3.5 and a small ε₂.", "From 0.94 eV to 1.24 eV, ε₁ is negative for one polarisation and positive for another, and that is the widest of several such stretches. But to count as hyperbolic it has to be larger in size than ε₂ in both, and no such range is 0.05 eV wide. Within that stretch it comes nearest at 1.08 eV, where ε is −6.3 + 32i along a, 1.2 + 35i along b and 3.1 + 35i along c.", "The remaining notes are on the crystal's structure and ground state.", "Another structure of this formula, one built by analogy with a form of Pr₂MgIn, in space group Fm-3m, lies 27 meV per atom below the crystal."]}, "run_times": {"this_property": ["r²SCAN single point with independent-particle optics (4 atoms, 480 k-points, 240-point k-mesh for the optics, 82 bands, k·p interpolation between the k-points): 71 s on 4 vCPUs (Intel Xeon)."]}}